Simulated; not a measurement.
{"title": "The resistivity that dilute S adds to TiSi2", "method": "Plane-wave PAW DFT in our DFT code, at 570 eV with a Fermi–Dirac smearing of 0.1 eV. In a small cell of 96 sites, r²SCAN relaxed each defect from one or more shaken starts with no symmetry, and the lowest end was searched for lower electronic and magnetic states in each functional but LAK, which is run without spin, and only where r²SCAN finds no moment. A moment that gains under 0.01 eV is dropped. That form, and up to two within 0.2 eV of it, were then relaxed with their symmetry held in a large cell of 192 sites at the crystal's own lattice, which chose between them. The resistivity is that of a lone defect in the infinite metal, to all orders in the large cell's self-consistent potential (on 3×3×3 k-points), and is averaged over its equivalent sites and orientations. One at.% is one defect for each 100 of the crystal's atoms. Between the sites, a separate search in that small cell began from the host's own relaxed interstitials, with the guest in the place of a neighbouring host atom. Up to five of its lowest new ends were further starts, and were ranked in the large cell too. One is taken if it's lower by about 0.02 eV or more. Another start between the sites, which was ranked likewise, was the lowest form of a wider search of ours, in which learned potentials proposed forms and VASP relaxed them. At the Ti site, a separate search in that small cell began with the guest in holes beside the empty site, or in the place of an unlike neighbour that had moved onto it. A few of its lowest new ends were further starts, and were ranked in the large cell too. One is taken if it's lower by about 0.02 eV or more. At the Ti site, a lower form of another sort, with the guest well off that site or a host atom off its own, is given separately, as a pair. Its gain is from the final runs, while the energies of the next lowest ends are the relaxations', so the two can differ. PBEsol, RPBE and LAK take the same structure, scaled to their own volume of the crystal. It's the cold, dilute limit, with no phonons, clusters or Kondo effect, and with no spin–orbit coupling unless that is named.", "our tests": "In our r²SCAN tests on about ten symmetric defects in six good metals, a denser mesh or a smearing of 0.04 eV changed the resistivity by at most 2%, and a cell of half the size by at most 4% (or 5% for one very weak scatterer). On 28 impurities' places, about twice as many fresh starts of the same kinds found nothing lower by more than about 0.01 eV, but other kinds of start often did. The functionals' spread is no bound on the error. Every guest between the sites also had a separate search, which began with it in a host atom's place. That found a lower form for about one in twelve, all in compounds, and their records give that form or tell of it. About half of all the guests between the sites also had a wider search in VASP, which led to a form lower than ours for about 4% of them, so some of the rest probably have one too. Where H, B, C, N, O, F, P, S, Cl or Ar stands for a host atom, it was also searched from farther off that site. That found a lower form or pair at about one site in five, as their records say. Other guests had that search only in a few roomy hosts. About 600 of the searched sites also had a wider search in VASP, which led to a still lower form or pair at about 4% of them, so some of the rest probably have one too.", "lab check": "This method passed its lab check on elemental metals. The main method differed from the measured residual resistivities of 67 solutes and vacancies, in 12 elemental metals, by 30% on average, where our limit for passing is 35%. The 6 vacancies were off by a factor of 1.6 on average (5 too high), and the 12 solutes in cobalt by a factor of 1.6 on average (11 too low). The worst was a magnetic solute, too low by a factor of 4.9 in r²SCAN, but within a quarter in three other functionals. The main method differed from 6 less certain values, among them Ru's only two, by a factor of 2.3 on average. We found no measurement for Rh, Ir or a compound.", "host": {"formula": "TiSi2", "structure": "C54", "space group": "Fddd (70)", "a, b and c in r²SCAN, Å": [4.779, 8.229, 8.523]}, "defects": [{"defect": "S as an extra atom that has pushed Si off its site", "the added resistivity in the dilute limit, in µΩ·cm per at.%, as a mean over directions": {"r²SCAN": 15.4, "PBEsol": 14.6, "RPBE": 15.3, "LAK": 15.6}, "the methods' range, as % of their mean": 7, "that resistivity along each axis, in r²SCAN": {"a": 12.5, "b": 17.9, "c": 15.6}, "that resistivity from the small cell, in r²SCAN": {"relaxed": 16.1}, "the relaxed defect, in r²SCAN": {"nearest atoms' distances from it, Å (and those of their sites in the perfect crystal)": ["2 Ti at 2.50 (2.56)", "2 Si at 2.63 (2.51)", "2 Ti at 2.68 (2.72)", "1 Ti at 2.73 (2.81)", "2 Si at 2.94 (2.81)"], "largest move of a host atom, Å": 3.33, "its distance from the nearest site, which is Si's, Å": 0.04, "host atoms that moved over 1 Å": ["Si by 1.22 Å, to 1.22 Å from the nearest site, which is its own", "Si by 3.33 Å, to 1.22 Å from the nearest site, which is Si's"], "swelling of the crystal at a fixed number of sites, Å³, from the stress": 17.7, "Bader charge, e": -1.12, "host atoms' median Bader charges, e": {"Ti": 1.25, "Si": -0.62}}, "search": {"starts": 10, "of which ended in this form": 1, "next lowest ends, in r²SCAN": [{"eV higher, in the large cell": 0.06, "nearest atoms": {"Ti": 5, "Si": 5}, "shortest distance, Å": 2.47}, {"eV higher, in the large cell": 0.59, "nearest atoms": {"Si": 2, "Ti": 4}, "shortest distance, Å": 2.18}, {"eV higher, in the large cell": 0.69, "nearest atoms": {"Si": 3, "Ti": 4}, "shortest distance, Å": 2.22}]}, "doubts": ["Some of these results are doubtful; see the notes after them."], "notes_on_the_results": {"doubts": ["A host atom has moved 3.33 Å from its site, so the method is less reliable for it.", "In r²SCAN the pair of the guest and the pushed atom is hardly bound, if at all, as its energy is -0.02 eV against two separate defects, S on the Si site and an extra Si atom."]}}, {"defect": "S bound to a vacancy on the Ti site", "the added resistivity in the dilute limit, in µΩ·cm per at.%, as a mean over directions": {"r²SCAN": 27.4, "PBEsol": 27.1, "RPBE": 26.9, "LAK": 27.1}, "the methods' range, as % of their mean": 2, "that resistivity along each axis, in r²SCAN": {"a": 26.6, "b": 26.9, "c": 28.7}, "that resistivity from the small cell, in r²SCAN": {"relaxed": 27.1, "with the host's atoms left on their sites": 19.3}, "the relaxed defect, in r²SCAN": {"nearest atoms' distances from it, Å (and those of their sites in the perfect crystal)": ["2 Si at 2.15 (1.81)", "2 Ti at 2.62 (2.64)"], "largest move of a host atom, Å": 0.37, "distance from the site's middle, Å": 0.98, "swelling of the crystal at a fixed number of sites, Å³, from the stress": 9.8, "Bader charge, e": -1.48, "host atoms' median Bader charges, e": {"Ti": 1.25, "Si": -0.62}}, "search": {"starts": 3, "of which ended in this form": 1, "next lowest ends, in r²SCAN": [{"eV higher, in the large cell": 0.32, "nearest atoms": {"Si": 4, "Ti": 1}, "shortest distance, Å": 2.22}, {"eV higher, in the large cell": 0.43, "nearest atoms": {"Si": 5, "Ti": 2}, "shortest distance, Å": 2.24}]}, "notes_on_the_results": {"doubts": ["In r²SCAN it's only metastable, since the same atoms are 0.20 eV lower as a pair: S on one of Si's sites, near Si on the Ti site."]}}, {"defect": "S on the Si site", "the added resistivity in the dilute limit, in µΩ·cm per at.%, as a mean over directions": {"r²SCAN": 5.13, "PBEsol": 4.79, "RPBE": 5.17, "LAK": 5.31}, "the methods' range, as % of their mean": 10, "that resistivity along each axis, in r²SCAN": {"a": 4.52, "b": 5.62, "c": 5.25}, "that resistivity from the small cell, in r²SCAN": {"relaxed": 5.19, "with the host's atoms left on their sites": 4.56}, "the relaxed defect, in r²SCAN": {"nearest atoms' distances from it, Å (and those of their sites in the perfect crystal)": ["2 Ti at 2.48 (2.56)", "2 Si at 2.64 (2.51)", "2 Ti at 2.66 (2.72)", "1 Si at 2.72 (2.63)", "1 Ti at 2.74 (2.82)", "2 Si at 2.92 (2.81)"], "largest move of a host atom, Å": 0.13, "swelling of the crystal at a fixed number of sites, Å³, from the stress": -0.7, "Bader charge, e": -1.15, "host atoms' median Bader charges, e": {"Ti": 1.25, "Si": -0.62}}, "search": {"starts": 2, "of which ended in this form": 2}}], "lower pairs": [{"defect": "S on one of Si's sites, near Si on the Ti site", "the added resistivity in the dilute limit, in µΩ·cm per at.%, as a mean over directions": {"r²SCAN": 30.9, "PBEsol": 30.8, "RPBE": 31.5, "LAK": 30.3}, "the methods' range, as % of their mean": 4, "its energy less that of S bound to a vacancy on the Ti site, which has the same atoms, eV": {"r²SCAN": -0.2, "PBEsol": -0.38, "RPBE": -0.17}, "that resistivity along each axis, in r²SCAN": {"a": 30.5, "b": 30.0, "c": 32.1}, "that resistivity from the small cell, in r²SCAN": {"relaxed": 30.1}, "the relaxed defect, in r²SCAN": {"nearest atoms' distances from it, Å (and those of their sites in the perfect crystal)": ["1 Ti at 2.41 (2.45)", "1 Si at 2.51 (2.41)", "1 Ti at 2.62 (2.69)", "1 Ti at 2.68 (2.73)", "1 Si at 2.70 (2.62)", "1 Ti at 2.73 (2.84)", "1 Si at 2.81 (2.60)", "1 Si at 2.91 (2.80)", "1 Si at 2.93 (2.84)"], "largest move of a host atom, Å": 2.96, "distance from the site's middle, Å": 2.68, "its distance from the nearest site, which is Si's, Å": 0.14, "host atoms that moved over 1 Å": ["Si by 2.96 Å, to 0.53 Å from the nearest site, which is Ti's"], "swelling of the crystal at a fixed number of sites, Å³, from the stress": 3.0, "Bader charge, e": -1.1, "host atoms' median Bader charges, e": {"Ti": 1.25, "Si": -0.62}}, "search": {"starts": 3, "of which ended in this form": 1}}], "where it sits": {"about": "Each place's energy over the lowest one's, in eV, with any host atom that it replaces returned to the crystal. Vibrations are left out, and this doesn't say how much dissolves. Those of the lower pairs that have a displaced host atom are left out of all this, and can be the lowest near a bound. The energies depend on the host's chemical potentials, and are given at the two outer bounds, where one of its own point defects costs nothing. A compound that forms a second phase first can stop an eV or more short of either. A functional is left out if those defects lack it, or if in it they would form by themselves. A place that is lowest at both bounds is lowest at any composition, and otherwise these don't settle it.", "at the bound that is rich in Ti": {"as an extra atom that has pushed Si off its site": {"r²SCAN": 3.12, "PBEsol": 3.38, "RPBE": 3.09}, "bound to a vacancy on the Ti site": {"r²SCAN": 5.32, "PBEsol": 5.4, "RPBE": 4.88}, "on the Si site": {"r²SCAN": 0.0, "PBEsol": 0.0, "RPBE": 0.0}}, "at the bound that is rich in Si": {"as an extra atom that has pushed Si off its site": {"r²SCAN": 1.46, "PBEsol": 1.61, "RPBE": 1.58}, "bound to a vacancy on the Ti site": {"r²SCAN": 0.0, "PBEsol": 0.1, "RPBE": 0.0}, "on the Si site": {"r²SCAN": 0.17, "PBEsol": 0.0, "RPBE": 0.17}}, "halfway between those": {"as an extra atom that has pushed Si off its site": {"r²SCAN": 2.21, "PBEsol": 2.5, "RPBE": 2.25}, "bound to a vacancy on the Ti site": {"r²SCAN": 2.57, "PBEsol": 2.75, "RPBE": 2.35}, "on the Si site": {"r²SCAN": 0.0, "PBEsol": 0.0, "RPBE": 0.0}}}, "series": ["The resistivity of S between the sites in conductors for wiring", "The resistivity of foreign atoms between the sites of TiSi2", "The resistivity of S in place of an atom in conductors for wiring", "The resistivity of foreign atoms on the Ti site of TiSi2", "The resistivity of foreign atoms on the Si site of TiSi2", "The resistivity of S paired with a vacancy or a displaced atom in conductors for wiring"], "structures, in r²SCAN": {"crystal": {"primitive vectors, Å": [[2.3894, 4.1146, 0.0], [-2.3894, 4.1146, 0.0], [2.3894, 0.0, 4.2614]], "atoms, Å": ["Ti 1.1947 6.172 2.1307", "Ti 0 4.1146 0", "Si 1.1947 0.7206 2.1307", "Si 1.1947 3.394 2.1307", "Si 0 1.3367 0", "Si 0 6.8926 0"], "supercell, in primitive vectors": [[2, 0, 2], [-4, 2, 2], [2, -4, -2]]}, "S as an extra atom that has pushed Si off its site": {"place in the crystal, Å": [-1.195, 3.359, -2.131], "nearest atoms, from there": ["S 0 0 0", "Ti -1.173 0.797 -2.058", "Ti 1.173 0.797 2.058", "Si -1.277 -0.592 2.218", "Si 1.277 -0.592 -2.218", "Ti -2.402 -1.193 -0.003", "Ti 2.402 -1.193 0.003", "Ti 0 2.73 0", "Si -2.487 1.575 0.005", "Si 2.487 1.575 -0.005", "Si -1.222 2.109 2.15", "Si 1.222 2.109 -2.15", "Si -1.404 -1.75 -2.376", "Si 1.404 -1.75 2.376", "Si 0.947 -3.096 0.621", "Si -0.947 -3.096 -0.621", "Ti -1.198 -3.355 2.07", "Ti 1.198 -3.355 -2.07", "Ti 3.587 0.752 -2.135", "Ti -3.587 0.752 2.135", "Si 3.649 -0.518 2.119", "Si -3.649 -0.518 -2.119", "Si -1.186 3.547 -2.118", "Si 1.186 3.547 2.118", "Ti 0.023 -1.276 -4.3", "Ti -0.023 -1.276 4.3"]}, "S bound to a vacancy on the Ti site": {"place of the site that lost its atom, Å": [1.195, 6.172, 2.131], "nearest atoms, from there": ["S 0 0 -0.981", "Si 1.124 0.635 2.023", "Si -1.124 -0.635 2.023", "Si 2.465 1.436 0.022", "Si -2.465 -1.436 0.022", "Si 1.353 -0.972 -2.344", "Si -1.353 0.972 -2.344", "Si 2.522 -1.419 0.092", "Si -2.522 1.419 0.092", "Si 0.022 2.922 0.049", "Si -0.022 -2.922 0.049", "Ti 1.171 2.039 -2.128", "Ti -1.171 -2.039 -2.128", "Ti 1.2 -2.091 2.148", "Ti -1.2 2.091 2.148", "Si 1.222 3.378 2.148", "Si -1.222 -3.378 2.148", "Si -1.19 3.433 -2.113", "Si 1.19 -3.433 -2.113", "Si -3.571 -0.712 -2.141", "Si 3.571 0.712 -2.141", "Si -3.615 0.691 2.162", "Si 3.615 -0.691 2.162", "Si -0.022 -1.319 4.24", "Si 0.022 1.319 4.24", "Si -0.031 -1.332 -4.326", "Si 0.031 1.332 -4.326"]}, "S on the Si site": {"place in the crystal, Å": [1.195, 0.721, 2.131], "nearest atoms, from there": ["S 0 0.041 0", "Ti -1.16 -0.701 2.058", "Ti 1.16 -0.701 -2.058", "Si -1.279 0.633 -2.23", "Si 1.279 0.633 2.23", "Ti 2.335 1.305 0.007", "Ti -2.335 1.305 -0.007", "Ti 0 -2.698 0", "Si 0 2.757 0", "Si 2.479 -1.509 0.002", "Si -2.479 -1.509 -0.002", "Si -1.221 -2.066 -2.15", "Si 1.221 -2.066 2.15", "Si -1.203 2.112 2.147", "Si 1.203 2.112 -2.147", "Ti -1.195 3.386 -2.129", "Ti 1.195 3.386 2.129", "Si -3.576 0.622 2.113", "Si 3.576 0.622 -2.113", "Ti 3.585 -0.714 2.141", "Ti -3.585 -0.714 -2.141", "Si -1.185 -3.494 2.119", "Si 1.185 -3.494 -2.119", "Ti -0.002 1.339 4.266", "Ti 0.002 1.339 -4.266", "Si -0.004 -1.443 4.251", "Si 0.004 -1.443 -4.251"]}, "S on one of Si's sites, near Si on the Ti site": {"place of the site that lost its atom, Å": [1.195, 6.172, 2.131], "nearest atoms, from there": ["Si -0.178 0.458 0.206", "Si -1.267 0.758 -2.091", "Si -1.206 -0.776 2.158", "Si 1.239 0.766 2.188", "S 1.219 -0.779 -2.254", "Si -2.451 -1.419 -0.055", "Si 2.488 1.371 -0.009", "Si 0.015 -2.892 -0.011", "Si 2.554 -1.461 0.125", "Si -2.563 1.465 0.072", "Si 0.004 3.01 0.014", "Ti 1.16 1.943 -2.082", "Ti -1.178 2.059 2.11", "Ti -1.138 -2.057 -2.157", "Ti 1.181 -2.057 2.135", "Si -1.196 -3.379 2.122", "Si -1.204 3.37 -2.136", "Si 1.212 3.411 2.158", "Si -3.601 -0.72 -2.149", "Si 1.211 -3.48 -2.141", "Si -3.614 0.71 2.169", "Si 3.62 -0.698 2.191", "Si 3.68 0.765 -2.157", "Si 0 -1.312 4.279", "Si -0.027 1.325 -4.278", "Si -0.007 1.329 4.277", "Si -0.045 -1.336 -4.355", "Ti 3.523 -2.02 -2.138", "Ti 2.371 -0.029 -4.232", "Si 2.407 -2.845 -4.3"]}}, "run_times": ["r²SCAN relaxation of the perfect crystal in our DFT code (6 atoms): 26 s on 8 vCPUs (AMD EPYC).", "r²SCAN relaxations from several starts, without symmetry, in our DFT code, 7 runs (96 to 97 atoms): 343 to 5,747 s each on 16 vCPUs (AMD EPYC, AMD EPYC 9755, Intel Xeon 6975P-C).", "r²SCAN relaxation in our DFT code, 10 runs (192 to 193 atoms): 454 to 2,843 s each on 16 vCPUs (AMD EPYC, AMD EPYC 9755, Intel Xeon, Intel Xeon 6975P-C).", "r²SCAN search for lower electronic states in our DFT code, 4 runs (96 to 97 atoms): 347 to 917 s each on 16 vCPUs (AMD EPYC, Intel Xeon).", "PBEsol stresses of the perfect crystal, for its volume, in our DFT code (6 atoms): 46 s on 8 vCPUs (AMD EPYC).", "PBEsol search for lower electronic states in our DFT code, 4 runs (96 to 97 atoms): 237 to 353 s each on 16 vCPUs (AMD EPYC, AMD EPYC 9755, Intel Xeon).", "RPBE stresses of the perfect crystal, for its volume, in our DFT code (6 atoms): 32 s on 8 vCPUs (AMD EPYC).", "RPBE search for lower electronic states in our DFT code, 4 runs (96 to 97 atoms): 190 to 415 s each on 16 vCPUs (AMD EPYC, Intel Xeon, Intel Xeon 6975P-C).", "r²SCAN residual resistivity in our DFT code, 10 runs (96 to 193 atoms): 109 to 689 s each on 16 vCPUs (AMD EPYC, Intel Xeon, Intel Xeon 6975P-C).", "PBEsol residual resistivity in our DFT code, 4 runs (192 to 193 atoms): 288 to 626 s each on 16 vCPUs (AMD EPYC, Intel Xeon).", "RPBE residual resistivity in our DFT code, 4 runs (192 to 193 atoms): 243 to 425 s each on 16 vCPUs (AMD EPYC, Intel Xeon 6975P-C).", "LAK stresses of the perfect crystal, for its volume, in our DFT code (6 atoms): 49 s on 8 vCPUs (AMD EPYC).", "LAK residual resistivity in our DFT code, 4 runs (192 to 193 atoms): 286 to 346 s each on 16 vCPUs (AMD EPYC).", "r²SCAN single point on the perfect supercell in our DFT code, 2 runs (96 to 192 atoms): 23 to 41 s each on 16 vCPUs (AMD EPYC).", "PBEsol single point on the perfect supercell in our DFT code (192 atoms): 27 s on 16 vCPUs (AMD EPYC).", "RPBE single point on the perfect supercell in our DFT code (192 atoms): 26 s on 16 vCPUs (AMD EPYC).", "r²SCAN stresses of the perfect crystal, for its volume, in our DFT code (6 atoms): 47 s on 8 vCPUs (AMD EPYC)."]}